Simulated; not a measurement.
{"subject": "Diffusion of one Sb adatom on Ru(0001), with a full layer of H in fcc hollows", "series": ["Adatoms on Ru(0001), with a full layer of H in fcc hollows, in which the adatom changes"], "substrate": "The cell has Ru₆₄H₁₆ and one adatom, in 10.79 × 10.79 Å at 120°, and is 22.9 Å high. The slab was cut from the bulk crystal, with 4 atomic layers. The lowest 2 are held at the bulk's places. Its lattice constants are r²SCAN+rVV10's. The clean slab was relaxed in each semilocal method, also from one random shake, which found nothing lower by over 0.02 eV.", "method": {"r²SCAN+rVV10": "Plane-wave PAW in the DFT code, with a cutoff of 510 eV (the middle of a smooth one), 3 × 3 k-points centred on Γ, Gaussian smearing of 0.15 eV extrapolated to zero, and a dipole correction. Sites and saddles were run without spin, unless a test of each found a lower magnetic state. Each site and saddle is converged to 0.03 eV/Å on DFT's own forces, and each saddle's DFT curvature along its path is negative or nearly zero, unless a doubt says otherwise. Forces had an SCF tolerance of 1e-6 eV an atom, which is looser than the default. Each energy had the default, and the program's search for lower electronic states.", "rev-vdW-DF2": "Converged in the same way in the same cell, with a cutoff of 510 eV. Its points began at r²SCAN+rVV10's, and it had no search of its own for other sites or paths.", "RPBE": "Converged in the same way in the same cell, with a cutoff of 510 eV. Its points began at r²SCAN+rVV10's, and it had no search of its own for other sites or paths.", "search": "The learned potential PET-MAD-S v1.6.0, corrected to this case's 16 r²SCAN+rVV10 points, proposed the structures. From 6 unlike places it found 2 sites and traced 2 paths between sites. Exchange with the surface's atoms isn't covered. Every energy here is DFT's, but which sites a saddle joins, and the stability of each point in other directions, rest on that corrected potential. Two uncorrected potentials also relaxed starts on and between the surface's caps, and gave no new low site.", "left_out": "The energies have no zero-point or thermal part, and no spin–orbit coupling. The cell is neutral, and the surface has no defects but those named."}, "known_errors": ["Against 87 measured barriers on flat faces, mostly of metals, r²SCAN+rVV10's median error is 26% (0.08 eV), more often too high than too low, which misses our mark of 20%. Between cases that share an adatom or a substrate and differ by over 0.1 eV, it has the right order in 169 of 186 pairs, with a mean error of 47% of the mean difference. The measurements have errors too, and those of different laboratories sometimes differ severalfold. Only 9 of them aren't on metals (Ge(001), Si(001), TiO2(110), graphene), and there the median error is 31% (0.09 eV), or 26% in PBEsol.", "Against 26 measured adsorption energies of metal atoms, nearly all on metals, r²SCAN+rVV10's median error is 26% (0.53 eV; always guessing the measured median gives 15%), and it binds too strongly in 21. That misses our mark of 10%.", "A harder search from other starts, begun on another potential, was made for 19 random cases of this sort (4 slower ones, on the less symmetric faces above all, had not ended, and may do worse). It changed 1 of 18 barriers by over 0.03 eV (+0.12 eV), and 3 more had a value in only one of the searches. Rearranged structures are only met by chance, and it met one over 0.1 eV below the usual search's lowest in 4 of those cases. In one its lowest site was 0.1 eV (3%) lower.", "Thicker or wider slabs of this sort weren't tried with an adatom."], "meanings": "An adsorption energy is from the clean slab and the free atom, and is negative where the atom binds. A barrier for hopping is the highest saddle on the lowest route that was found from the adatom's lowest site to a copy of it, less that site's energy. A structure counts as rearranged, and not as a site, if an atom of the slab has left its place, or if the adatom lies over 2 Å below where it would touch the slab from above (by covalent radii). Hydrogen isn't counted in that height, and at a site the hydrogens may have turned, and one may have left its atom, by up to 4.2 Å.", "energies_eV": {"barrier for hopping, in the easiest direction": {"r²SCAN+rVV10": 1.018, "rev-vdW-DF2": 0.975, "RPBE": 1.032}, "adsorption energy": {"r²SCAN+rVV10": -3.372, "rev-vdW-DF2": -3.4, "RPBE": -2.597}}, "agreement_between_methods": ["The barrier for hopping spans 0.057 eV among these 3 methods, or 6% of their mean size.", "The adsorption energy spans 0.803 eV among these 3 methods, or 26% of their mean size.", "They agree on the sign of each energy that more than one of them gives."], "rates_per_second": {"about": "At 25, 100, 250 and 400 °C, for crossing one copy of that saddle from the site that its barrier counts from, by transition-state theory with no tunnelling or recrossing. The prefactors haven't been checked against measurements, and an error of 0.1 eV in a barrier changes a rate 49-fold at 25 °C and 5.6-fold at 400 °C.", "hopping, in the easiest direction": {"prefactor": "6.2e12, 7.8e12, 1.1e13, 1.4e13 (assumed to be kT/h, so these rates may be tenfold off or more)", "r²SCAN+rVV10": "3.9e-5, 1.4e-1, 1.7e3, 3.4e5", "rev-vdW-DF2": "2.1e-4, 5.3e-1, 4.4e3, 7.0e5", "RPBE": "2.2e-5, 9.0e-2, 1.2e3, 2.6e5", "fastest_over_slowest": "9.2, 5.9, 3.5, 2.7"}}, "routes_in_r²SCAN+rVV10": {"barrier for hopping, in the easiest direction": "Routes of this height span the whole plane. On the corrected potential one of them has 2 moves, of 1.6 and 1.6 Å, and advances by (-2.7, 0.0) Å. At its highest saddle it is mostly the surface's atoms that move."}, "sites_and_saddles_in_r²SCAN+rVV10": {"lowest site": {"nearest_neighbours_A": "3 Ru at 2.63", "height_over_the_clean_slab's_outermost_atom_A": 1.17, "most_displaced_atom_of_the_slab": "H, by 1.95 Å, with its neighbours 3 Ru at 1.88, 3 Ru at 1.99 Å", "adatom's_Bader_charge_e": 0.39, "adatom's_Hirshfeld_moment_muB": 0.0, "change_in_the_work_function_eV": -0.25, "atoms_around_the_adatom_A": "Sb 0.00 0.00 0.00; Ru 0.00 -1.58 -2.10; Ru -1.36 0.79 -2.10; Ru 1.36 0.79 -2.10; H -1.32 -2.36 -1.14; H 1.32 -2.36 -1.14; H -2.71 0.04 -1.14; H 2.71 0.04 -1.14; H -1.39 2.32 -1.14; H 1.39 2.32 -1.14; H 0.00 0.00 -3.12; Ru 2.73 -1.58 -2.19; Ru -2.73 -1.58 -2.19; Ru 0.00 3.15 -2.19"}, "saddle of the hop": {"energy_over_the_lowest_site_eV": 1.018, "nearest_neighbours_A": "2 H at 2.41, 1 H at 2.58, 2 Ru at 2.66, 1 Ru at 2.68", "height_over_the_clean_slab's_outermost_atom_A": 1.16, "most_displaced_atom_of_the_slab": "H, by 1.02 Å, with its neighbours 1 Ru at 1.67, 2 Ru at 1.68 Å", "adatom's_Bader_charge_e": 0.4, "adatom's_Hirshfeld_moment_muB": 0.0, "change_in_the_work_function_eV": -0.26, "adatom's_rough_share_of_the_motion_along_the_path": 0.01, "atoms_around_the_adatom_A": "Sb 0.00 0.00 0.00; H 0.78 -2.06 -0.97; H 2.18 0.35 -0.97; H -1.20 0.69 -2.18; Ru 0.27 1.52 -2.16; Ru -1.18 -0.99 -2.16; Ru 1.52 -0.88 -2.02; H 0.15 2.99 -1.12; H -2.52 -1.63 -1.12; H 2.91 -1.68 -1.16; Ru -2.64 1.53 -2.21; Ru 2.88 1.47 -2.18; Ru 0.16 -3.23 -2.18; H -3.89 0.66 -1.13; H -2.51 3.04 -1.13"}, "other site 1": {"energy_over_the_lowest_site_eV": 0.657, "nearest_neighbours_A": "3 H at 2.16, 3 Ru at 2.74", "height_over_the_clean_slab's_outermost_atom_A": 1.28, "most_displaced_atom_of_the_slab": "H, by 0.18 Å", "adatom's_Bader_charge_e": 0.46, "adatom's_Hirshfeld_moment_muB": 0.0, "change_in_the_work_function_eV": -0.38, "atoms_around_the_adatom_A": "Sb 0.00 0.00 0.00; H -1.50 0.86 -1.29; H 1.50 0.86 -1.29; H 0.00 -1.73 -1.29; Ru 0.00 1.57 -2.24; Ru -1.36 -0.79 -2.24; Ru 1.36 -0.79 -2.24; H 0.00 3.11 -1.26; H 2.70 -1.56 -1.26; H -2.70 -1.56 -1.26; Ru -2.74 1.58 -2.33; Ru 2.74 1.58 -2.33; Ru 0.00 -3.16 -2.33"}}, "clean_surface": {"work_function_eV": {"r²SCAN+rVV10": 5.06, "rev-vdW-DF2": 5.17, "RPBE": 4.83}, "top_layer's_d_band_centre_from_the_Fermi_level_eV": {"r²SCAN+rVV10": {"Ru": -1.83}}}, "free_atom": {"moment_muB": {"r²SCAN+rVV10": 3.0, "rev-vdW-DF2": 3.0, "RPBE": 3.0}}, "run_times": ["r²SCAN+rVV10 relaxation of a clean slab (80 atoms): 441 s on 16 vCPUs (AMD EPYC).", "search for sites and paths on the learned potential PET-MAD-S v1.6.0 (81 atoms): 75 s on 8 vCPUs (Intel Xeon).", "r²SCAN+rVV10 single points that steer the search in the DFT code, 4 runs (81 atoms): 10 to 16 s each on one H100.", "search for sites and paths on the learned potential PET-MAD-S v1.6.0, corrected to the DFT points so far, 3 runs (81 atoms): 122 to 221 s each on 8 vCPUs (Intel Xeon).", "r²SCAN+rVV10 points that settle a minimum, and its search for lower states, in the DFT code, 2 runs (81 atoms): 48 to 51 s each on one H100.", "r²SCAN+rVV10 points that settle a saddle, and its search for lower states, in the DFT code (81 atoms): 54 s on one H100.", "search for sites between the caps, on the learned potential PET-MAD-S v1.6.0 (81 atoms): 35 s on 16 vCPUs (Intel Xeon).", "search for sites between the caps, on the learned potential PET-OMat-S v1.0.0 (81 atoms): 30 s on 16 vCPUs (Intel Xeon).", "r²SCAN+rVV10 single point of a clean slab, with the search for lower states, in the DFT code (80 atoms): 426 s on 16 vCPUs (AMD EPYC).", "r²SCAN+rVV10 states of a free atom in the DFT code (1 atoms): 122 s on 8 vCPUs (AMD EPYC).", "rev-vdW-DF2 relaxation of a clean slab, 2 runs (80 atoms): 35 to 281 s each on 16 vCPUs (AMD EPYC).", "rev-vdW-DF2 single point of a clean slab, with the search for lower states, in the DFT code (80 atoms): 289 s on 16 vCPUs (AMD EPYC).", "rev-vdW-DF2 states of a free atom in the DFT code (1 atoms): 109 s on 8 vCPUs (Intel Xeon).", "rev-vdW-DF2 points that settle a minimum, and its search for lower states, in the DFT code (81 atoms): 32 s on one H100.", "rev-vdW-DF2 points that settle a saddle, and its search for lower states, in the DFT code (81 atoms): 38 s on one H100.", "RPBE relaxation of a clean slab, 2 runs (80 atoms): 30 to 266 s each on 16 vCPUs (AMD EPYC).", "RPBE single point of a clean slab, with the search for lower states, in the DFT code (80 atoms): 233 s on 16 vCPUs (AMD EPYC).", "RPBE states of a free atom in the DFT code (1 atoms): 24 s on 8 vCPUs (Intel Xeon).", "RPBE points that settle a minimum, and its search for lower states, in the DFT code (81 atoms): 31 s on one H100.", "RPBE points that settle a saddle, and its search for lower states, in the DFT code (81 atoms): 36 s on one H100."]}